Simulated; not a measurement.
{"formula": "Sr2CdIrO6", "space_group": "C2/m", "property": "relaxed structure and formation energy", "method": {"name": "r²SCAN", "program": "dft", "known_error": "On oxides and halides in our tests, it missed measured formation enthalpies by 0.07 eV per atom and volumes by 1% on average. Its competing phases and elements may have used any of our builds. Put on one zero, their energies agreed within 0.13 meV per atom in nine of ten, but about one magnetic run in fifty ended in another state."}, "notes": ["A learned potential took the relaxation's first steps, and DFT finished it. No distortion of lower symmetry was looked for, except any that an order of spins or orbitals brings, so the crystal may be unstable against one.", "The values with spin–orbit coupling rest on a further run, with no atom moved and the spins started along c. All the others leave it out.", "The hull is built from a list of measured and predicted phases of these elements, in the same method. Most of those were relaxed by a learned potential and then loosely by DFT, which in a few left the potential's cell as it was.", "In our tests the cohesive energies of 22 transition metals missed by 0.4 eV per atom on average, and a compound carries its elements' errors in proportion.", "A label such as O1 counts that element's sites, in the structure's order.", "Through its 9 O, Sr shares faces with 1 Sr, 1 Cd and 2 Ir, edges with 4 Sr, 3 Cd and 1 Ir, and corners with 6 Sr and 1 Ir. Through its 6 O, Cd shares faces with 2 Sr, edges with 6 Sr, and corners with 6 Ir. Through its 6 O, Ir shares faces with 4 Sr, edges with 2 Sr, and corners with 2 Sr and 6 Cd.", "The formation energy is relative to fcc Sr (ferromagnetic in r²SCAN, unlike the real metal; the moments lower that metal by about 8 meV per Sr atom), hcp Cd, fcc Ir and O₂ molecules.", "Its gap is called direct or indirect in the zone of the magnetic cell, which is twice as large as the crystal's primitive cell and folds its bands.", "With spin–orbit coupling a gap in r²SCAN is usually too narrow, so it needn't be nearer the real one than the gap without.", "The magnetic orders were compared without spin–orbit coupling, which is strong on Ir, and can change which is lowest.", "r²SCAN can choose the wrong magnetic order, or give one to a crystal that really has none."], "caution": "Some of these results are doubtful; see the notes after them.", "structure": {"cell": {"a": 9.881, "b": 5.705, "c": 5.848, "beta": 124.59}, "sites": [["Sr", "4i", 0.2467, 0, 0.7358], ["Cd", "2a", 0, 0, 0], ["Ir", "2d", 0, 0.5, 0.5], ["O", "4i", 0.2733, 0, 0.1853], ["O", "8j", 0.0508, 0.2635, 0.3239]], "relaxed_in": "r²SCAN", "before_relaxation": {"source": "a calculated one from the Alexandria database", "space_group": "C2/m", "cell": {"a": 9.998, "b": 5.788, "c": 5.91, "beta": 124.21}, "sites": [["Sr", "4i", 0.2461, 0, 0.7317], ["Cd", "2a", 0, 0, 0], ["Ir", "2d", 0, 0.5, 0.5], ["O", "4i", 0.2756, 0, 0.181], ["O", "8j", 0.0556, 0.2634, 0.3288]]}}, "values": {"formation_energy_eV_per_atom": -1.923, "energy_above_hull_meV_per_atom": 10, "cohesive_energy_eV_per_atom": 4.81, "band_gap_eV": 0.83, "gap_is_direct": false, "least_direct_gap_eV": 0.94, "density_g_per_cm3": 7.05, "volume_Å3_per_atom": 13.57, "magnetic_order": "antiferromagnetic", "kind_of_order_is_decided_in_this_method": true, "net_moment_μB_per_formula_unit": 0.0, "formation_energy_with_spin_orbit_eV_per_atom": -1.931, "band_gap_with_spin_orbit_eV": 0.63, "dimensions_of_bonding": 3, "is_polar": false, "nearest_neighbours_Å": {"Ir–O": 1.93, "Cd–O": 2.24, "Sr–O": 2.49}, "neighbours": {"Sr": "9 O (5 at 2.49 to 2.60 and 4 at 2.91 to 3.14 Å) [3 more O at 3.31 to 3.38 Å]", "Cd": "6 O (4 at 2.24 and 2 at 2.27 Å) [CdO₆ octahedron, angles 84 to 96°]", "Ir": "6 O at 1.93 Å [IrO₆ octahedron]", "O1": "1 Ir at 1.93 Å, 1 Cd at 2.27 Å and 3 Sr (1 at 2.49 and 2 at 2.91 Å)", "O2": "1 Ir at 1.93 Å, 1 Cd at 2.24 Å (Ir–O–Cd 157°) and 3 Sr (1 at 2.55, 1 at 2.60 and 1 at 3.14 Å)"}, "shortest_distances_of_other_pairs_Å": {"Sr–Ir": 3.48, "Sr–Cd": 3.52, "Sr–Sr": 3.99}, "lowest_mixture_of_other_formulas": [{"formula": "Sr7Ir4O19", "space_group": "C2/m", "share_of_atoms": 0.6, "formation_energy_eV_per_atom": -1.987, "structure_is_by_analogy": true}, {"formula": "CdO", "space_group": "Fm-3m", "share_of_atoms": 0.2, "formation_energy_eV_per_atom": -1.257, "structure_is_from": "the Materials Project"}, {"formula": "Sr3IrO6", "space_group": "P1", "share_of_atoms": 0.2, "formation_energy_eV_per_atom": -2.306, "structure_is_by_analogy": true}], "energy_above_that_mixture_meV_per_atom": -19}, "notes_on_the_results": {"notes": ["The crystal lies 10 meV per atom above another structure of this formula, one from Alexandria in space group P2_1/c. That structure has a formation energy of −1.933 eV per atom and 13.6 Å³ per atom, and is listed with 20 atoms in its primitive cell. On its own mesh of k-points, that structure's gap is 0.9 eV in r²SCAN (a full calculation may find another magnetic order, and a gap that differs by about 1 eV).", "In its magnetic order, a distortion shifts atoms by up to 0.01 Å, which is averaged out in the structure that is given.", "Without a U, the gap in r²SCAN of a compound with moments on an open d shell can be several times too narrow."]}, "run_times": {"relaxation_and_ground_state": ["The learned potential PET-MAD, first guess at the structure, which DFT may not use (10 atoms): 12 s on 4 vCPUs (AMD EPYC).", "r²SCAN single point, 7 runs: from 6 s (10 atoms, 96 k-points, light settings) to 16 s (10 atoms, 4×4×4 k-mesh, spin-polarised) on 4 vCPUs (Intel Xeon), summing to 80 s.", "r²SCAN single point, 7 runs (spin-polarised): from 6 s (10 atoms, 300 k-points) to 39 s (20 atoms, 150 k-points) on 16 vCPUs, summing to 1.9 min.", "r²SCAN relaxation, 2 runs (spin-polarised): 13 s (20 atoms, 150 k-points, 4 steps) and 33 s (10 atoms, 5×5×5 k-mesh, 5 steps) on 16 vCPUs.", "r²SCAN single point with band energies, 4 runs (20 atoms, spin-polarised): from 12 s (48 k-points, bands at 12 k-points) to 49 s (150 k-points, bands at 260 k-points) on 16 vCPUs (Intel Xeon), summing to 2.2 min.", "r²SCAN+SOC single point with band energies, 2 runs (20 atoms, 48 k-points): 76 s (bands at 12 k-points) and 1.7 min (with a search for the band edges over many further k-points) on 16 vCPUs (Intel Xeon).", "Together these used 2.2 vCPU-hours."]}}